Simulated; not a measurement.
{"formula": "KHg2(SO3)Cl3", "space_group": "Cmc2_1", "property": "Bader charges", "method": {"name": "r²SCAN+rVV10, with Bader's analysis of the density", "program": "our DFT code", "known_error": "In our tests on over 100 crystals, our DFT code's and VASP's mean charges of an element differed by 0.01 e in the median, and by about 0.3 e at most, in perchlorates, where our DFT code's match a calculation with all the electrons."}, "notes": ["Sites are numbered by element in the order of the structure's list, and are given only where an element's atoms differ by 0.05 e or more.", "A Bader charge is not an oxidation state: in a salt it's usually smaller, and in an alloy it also counts how the atoms share the space.", "Our own script averages the atoms' charges, and gives any maximum of the density on a bond between two like atoms of a non-metal or metalloid to those atoms.", "The values leave out spin–orbit coupling.", "The remaining notes are on the crystal's structure and ground state.", "The gap in r²SCAN+rVV10 is typically 20 to 30% too narrow, by our tests."], "values": {"mean_charges_e": {"K": 0.9, "Hg": 0.82, "S": 3.13, "Cl": -0.5, "O": -1.39}, "charges_of_unlike_sites_e": {"Hg1": 0.68, "Hg2": 0.96}, "mean_basin_volumes_Å3": {"K": 19.8, "Hg": 23.3, "S": 6.7, "Cl": 29.3, "O": 16.6}}, "structure": {"cell": {"a": 5.812, "b": 21.421, "c": 6.776}, "sites": [["K", "4a", 0, 0.2359, 0], ["Hg", "4a", 0, 0.06, 0.4668], ["Hg", "4a", 0, 0.4001, 0.3641], ["S", "4a", 0, 0.1682, 0.5502], ["Cl", "4a", 0, 0.0522, 0.9426], ["Cl", "4a", 0, 0.3448, 0.6578], ["Cl", "4a", 0, 0.4645, 0.0849], ["O", "4a", 0, 0.2073, 0.3743], ["O", "8b", 0.2092, 0.1775, 0.671]], "relaxed_in": "r²SCAN+rVV10", "starting_structure": "a calculated one from the Materials Project"}, "ground_state": {"method": "r²SCAN+rVV10", "program": "our DFT code", "energy_above_hull_meV_per_atom": 55, "magnetic_order": "none"}, "run_times": {"this_property": ["Our DFT code, r²SCAN+rVV10 single point with Bader charges (20 atoms, 100 k-points): 24 s on 16 vCPUs (AMD EPYC)."]}}